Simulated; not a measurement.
{"formula": "Sc4SbS3", "space_group": "P6_3/mmc", "property": "electric field gradients and quadrupole couplings", "method": {"name": "r²SCAN", "program": "dft", "known_error": "In our tests on 74 crystals, 83 quadrupole couplings of various elements lay typically 10% from the measured ones, and within 25% four times in five, though small ones can be far off."}, "notes": ["The gradients are for atoms at rest. Vzz is the tensor's principal value of largest size. A coupling is the size of eQVzz/h, for the isotope's tabulated quadrupole moment Q (Stone, IAEA, INDC(NDS)-0833, 2021). A site's number counts its element's sites in the structure's order.", "Spin–orbit coupling is left out, which can move the gradients at and beside Sb. In our tests it moved some heavy elements' by next to nothing, and Bi's in Bi₂Se₃ by over half."], "values": {"sites": {"Sc1": {"Vzz_1e21_V_per_m2": -0.89, "asymmetry": 0.0, "isotope": "45Sc", "quadrupole_coupling_size_MHz": 4.72, "highest_NQR_line_MHz": 1.01}, "Sc2": {"Vzz_1e21_V_per_m2": 0.22, "asymmetry": 0.0, "isotope": "45Sc", "quadrupole_coupling_size_MHz": 1.2, "highest_NQR_line_MHz": 0.256}, "Sb": {"Vzz_1e21_V_per_m2": -3.75, "asymmetry": 0.0, "Vzz_axis": "along c", "isotope": "121Sb", "quadrupole_coupling_size_MHz": 49.2, "highest_NQR_line_MHz": 14.8}, "S1": {"Vzz_1e21_V_per_m2": -0.75, "asymmetry": 0.0, "isotope": "33S", "quadrupole_coupling_size_MHz": 1.27, "highest_NQR_line_MHz": 0.633}, "S2": {"Vzz_1e21_V_per_m2": -0.69, "asymmetry": 0.0, "isotope": "33S", "quadrupole_coupling_size_MHz": 1.16, "highest_NQR_line_MHz": 0.581}}}, "structure": {"cell": {"a": 3.768, "c": 25.195}, "sites": [["Sc", "4e", 0, 0, 0.1745], ["Sc", "4f", "1/3", "2/3", 0.0597], ["Sb", "2c", "1/3", "2/3", 0.25], ["S", "2a", 0, 0, 0], ["S", "4f", "1/3", "2/3", 0.6173]], "relaxed_in": "r²SCAN", "starting_structure": "a calculated one from the Alexandria database"}, "ground_state": {"method": "r²SCAN", "program": "dft", "energy_above_hull_meV_per_atom": 33, "magnetic_order": "none"}, "notes_on_the_results": {"notes": ["By Löwdin's projections, Sb's p orbital along the axis of Vzz holds 1.39 electrons, and the two across it 1.29 each on average. These counts move charge from anions to cations, so they compare only between sites with like neighbours, and to about 0.03 electron. In our tests an imbalance of under 0.2 electron followed the gradient poorly.", "At Sc1, Sc2, S1 and S2, a coarser mesh of k-points may change the gradient by up to a quarter, or by 0.04 × 10²¹ V/m² where it is small."]}, "run_times": {"this_property": ["r²SCAN single point with electric field gradients (16 atoms, 867 k-points): 8 s on 16 vCPUs (AMD EPYC).", "r²SCAN single point with electric field gradients (16 atoms, 338 k-points): 21 s on 4 vCPUs (AMD EPYC).", "r²SCAN single point (16 atoms, 338 k-points): 20 s on 4 vCPUs (AMD EPYC).", "Together these used 4.9 vCPU-minutes."]}}